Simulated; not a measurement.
{"formula": "HoGa2", "space_group": "P6/mmm", "property": "surface energy and work function", "of": {"face": "(0 0 0 1)", "terminations": ["Ho, with 2 Ga at 2.04 Å beneath it as cut", "2 Ga, with Ho at 2.04 Å beneath it as cut"]}, "method": {"name": "r²SCAN on a slab", "program": "our DFT code", "known_error": "In our r²SCAN tests, work functions were 0.2 eV too low on average and up to 0.7 (37 faces of 16 crystals), and five elements' mean surface energies within 21% of measurement; compounds' are untested."}, "notes": ["The surface stress is rough: in our test on one face of a metal, it went from 0.8 to 1.9 N/m with the mesh and the thickness.", "The cut breaks 40.0 Ho–Ga (3.15 Å) bonds per nm², for the two new faces together.", "The slab's two sides differ, so its energy and stress are their means, and any pair of numbers is in the order of the terminations.", "The slab is bare and stoichiometric. A learned potential (PET-OMat) chose its cut and starting positions, from which r²SCAN relaxed it, with its middle held. A reconstruction may have been missed, and no other thickness was tried.", "The remaining notes are on the crystal's structure and ground state.", "Ho is calculated as trivalent, with its 4f electrons held in the core, so their moment and levels are left out. Its PAW file is pslibrary's, regenerated with an added f projector that was set by agreement with VASP."], "caution": "The crystal's structure or ground state is in some doubt; see the notes after the results.", "values": {"mean_surface_energy_J_per_m2": 1.64, "work_function_eV": [3.6, 4.32], "mean_tensile_surface_stress_averaged_over_directions_N_per_m": -1.8, "outer_atoms_move_out_from_slab_middle_A": [{"Ho": -0.22}, {"Ga": -0.26}]}, "structure": {"cell": {"a": 4.16, "c": 4.078}, "sites": [["Ho", "1a", 0, 0, 0], ["Ga", "2d", "1/3", "2/3", 0.5]], "relaxed_in": "r²SCAN", "starting_structure": "a measured one from the Crystallography Open Database", "slab": {"atoms": 12, "thickness_A": 16.3, "surface_cell": {"a": 4.16, "b": 4.16, "gamma": 120.0}}}, "ground_state": {"method": "r²SCAN", "program": "our DFT code", "energy_above_hull_meV_per_atom": 0, "magnetic_order_without_4f_moments": "none"}, "notes_on_the_results": {"notes": ["The remaining notes are on the crystal's structure and ground state.", "Learned potentials relaxed some other structures of this formula and put them higher, and DFT didn't calculate them, so one may still be lower."]}, "run_times": {"this_property": ["The learned potential PET-OMat, first guess at the structure, which DFT may not use (3 atoms): 7 s on 4 vCPUs (AMD EPYC).", "The learned potential PET-OMat, screening and relaxations of candidate slabs, 3 runs (at most 112 atoms): from 19 s (1 face) to 2.2 min (12 faces) on 16 vCPUs, summing to 3.1 min.", "Our DFT code, r²SCAN relaxation in a fixed cell (18 atoms, 81 k-points, cell with vacuum, 5 steps): 1.7 min on 4 vCPUs (Intel Xeon 6975P-C).", "Our DFT code, r²SCAN relaxation in a fixed cell, 3 runs (cell with vacuum): from 11 s (12 atoms, 81 k-points, 4 steps) to 42 s (24 atoms, 45 k-points, 6 steps) on 16 vCPUs (Intel Xeon), summing to 67 s.", "Our DFT code, r²SCAN single point, 6 runs: from 9 s (3 atoms, 2,704 k-points) to 77 s (6 atoms, 1,638 k-points) on 4 vCPUs, summing to 5.1 min.", "Our DFT code, r²SCAN single point, 2 runs (cell with vacuum): 18 s (12 atoms, 182 k-points) and 49 s (24 atoms, 91 k-points) on 16 vCPUs (Intel Xeon).", "Together these used 1.9 vCPU-hours.", "These runs were for 4 cuts of its faces together."]}}